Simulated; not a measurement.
{"formula": "SrPt2SbAs", "space_group": "P4/nmm", "property": "Bader charges", "method": {"name": "r²SCAN, with Bader's analysis of the density", "program": "our DFT code", "known_error": "In our tests on over 100 crystals, our DFT code's and VASP's mean charges of an element differed by 0.01 e in the median, and by about 0.3 e at most, in perchlorates, where our DFT code's match a calculation with all the electrons."}, "notes": ["Sites are numbered by element in the order of the structure's list, and are given only where an element's atoms differ by 0.05 e or more.", "A Bader charge is not an oxidation state: in a salt it's usually smaller, and in an alloy it also counts how the atoms share the space.", "Our own script averages the atoms' charges, and gives any maximum of the density on a bond between two like atoms of a non-metal or metalloid to those atoms.", "Electrons between the atoms, as in an electride, count as an atom's unless the density has a maximum there.", "The values leave out spin–orbit coupling."], "structure": {"origin_choice": 2, "cell": {"a": 4.609, "c": 10.217}, "sites": [["Sr", "2c", 0.25, 0.25, 0.261], ["Pt", "2a", 0.75, 0.25, 0], ["Pt", "2c", 0.25, 0.25, 0.6052], ["Sb", "2c", 0.25, 0.25, 0.865], ["As", "2b", 0.75, 0.25, 0.5]], "relaxed_in": "r²SCAN", "starting_structure": "a calculated one from the Open Quantum Materials Database"}, "values": {"mean_charges_e": {"Sr": 1.45, "Pt": -0.86, "Sb": 0.33, "As": -0.06}, "charges_of_unlike_sites_e": {"Pt1": -0.89, "Pt2": -0.83}, "mean_basin_volumes_Å3": {"Sr": 18.5, "Pt": 24.1, "Sb": 22.8, "As": 19.1}}, "ground_state": {"method": "r²SCAN", "program": "our DFT code", "energy_above_hull_meV_per_atom": 14, "magnetic_order": "none"}, "run_times": {"this_property": ["Our DFT code, r²SCAN single point with Bader charges (10 atoms, 432 k-points): 30 s on 4 vCPUs (AMD EPYC)."]}}